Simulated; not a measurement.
{"formula": "Sr2As2S5", "space_group": "Pca2_1", "property": "refractive index and optical absorption", "method": {"name": "r²SCAN by independent particles, moved to HSE06's gap, without excitons, local fields, phonons or spin–orbit coupling", "program": "dft", "known_error": "In our tests on 54 crystals with direct gaps over 1.2 eV, it missed the refractive index measured below the gap by 3% on average, while Abbe numbers were about a quarter too high, and absorption near the edge was often only half the measured."}, "notes": ["Local fields, which are strong in a molecule or a molecular ion, would lower the index most along its bonds, and can halve the birefringence.", "The onsets share the error of HSE06's gap. In our tests on 150 semiconductors to which it gave 1 to 4 eV, HSE06 missed the measured gap by 0.3 eV on average, and was up to about 1 eV too narrow in ionic ones.", "Coordinates of k are in the reciprocal axes of the conventional cell.", "The remaining notes are on the crystal's structure and ground state.", "The gap in r²SCAN is typically 20 to 30% too narrow, by our tests."], "caution": "Some of these results are doubtful; see the notes after them.", "values": {"refractive_index_at_long_wavelengths": 2.58, "electronic_permittivity": 6.65, "refractive_index_at_589_nm": 3.0, "refractive_index_at_589_nm_by_polarisation": {"along a": 3.19, "along b": 2.94, "along c": 2.87}, "birefringence_at_long_wavelengths": 0.072, "birefringence_at_589_nm": 0.32, "abbe_number": null, "onset_of_direct_absorption_at_1_per_μm_eV": 2.05, "onset_above_band_gap_eV": 0.04, "onset_of_direct_absorption_at_10_per_μm_eV": 2.45, "direct_absorption_at_589_nm_per_μm": 2.0, "efficiency_of_an_ideal_solar_cell_0.5_μm_thick_by_direct_absorption_percent": 21.0}, "structure": {"cell": {"a": 17.087, "b": 8.996, "c": 11.621}, "sites": [["Sr", "4a", 0.0715, 0.0009, 0], ["Sr", "4a", 0.0789, 0.5026, 0.011], ["Sr", "4a", 0.1762, 0.4969, 0.3403], ["Sr", "4a", 0.1791, 0.9807, 0.3508], ["As", "4a", 0.0043, 0.7191, 0.2725], ["As", "4a", 0.1267, 0.1355, 0.6564], ["As", "4a", 0.1292, 0.7619, 0.7003], ["As", "4a", 0.2415, 0.266, 0.0781], ["S", "4a", 0.0002, 0.4735, 0.2668], ["S", "4a", 0.038, 0.9464, 0.7334], ["S", "4a", 0.0483, 0.7496, 0.4529], ["S", "4a", 0.0726, 0.1985, 0.4874], ["S", "4a", 0.1164, 0.7608, 0.1765], ["S", "4a", 0.133, 0.2266, 0.177], ["S", "4a", 0.1838, 0.7486, 0.8754], ["S", "4a", 0.1969, 0.2373, 0.8963], ["S", "4a", 0.2129, 0.9378, 0.6138], ["S", "4a", 0.2443, 0.508, 0.5896]], "relaxed_in": "r²SCAN", "starting_structure": "a guess, made by putting other elements into another crystal's structure, and relaxing or resizing it with learned potentials"}, "ground_state": {"method": "r²SCAN", "program": "dft", "energy_above_hull_meV_per_atom": 0, "magnetic_order": "none"}, "notes_on_the_results": {"notes": ["Every transition is moved up by 0.46 eV, which makes the least direct gap 2.02 eV, as in HSE06. That is also its band gap.", "The transition across r²SCAN's least direct gap, at a point near k = (0, 0.5, 0.47), is allowed: its Kane energy 2|p|²/m is 1.50 eV, as a mean over polarisations (3.5 along a, 0.00 along b and 1.0 along c). Several states lie at each end, and the Kane energy is summed over those at one end.", "Some polarisation reaches 1 per μm at 2.03 eV, and at 2.32 eV all of them do, a spread of 0.28 eV. By axis, it is first reached at 2.03 eV along a, 2.32 eV along b and 2.06 eV along c.", "Up to 9 eV, the mean ε₂, smoothed by 0.1 eV, has a peak of 8.9 at 6.7 eV.", "Light of 589 nm lies above the direct gap, so the index there is the real part of a complex one, which we haven't tested and which can change fast with the wavelength. The mean index rises by 0.2443 from 656 to 486 nm, for an Abbe number of 8.2, which doesn't count, since the crystal absorbs at or near those wavelengths.", "Sunlight (AM1.5G) offers 14.2 mA/cm² above the band gap of 2.02 eV, of which a film 500 nm thick on a mirror, with no reflection at its front, absorbs 13.3. With only the radiative loss of a perfect absorber with that gap, a film's efficiency would be 21.0%."]}, "run_times": {"this_property": ["HSE06 single point with band energies (72 atoms, 4 k-points, bands at 3 k-points): 4.0 min on 32 vCPUs (Intel Xeon).", "r²SCAN single point with independent-particle optics (72 atoms, 12 k-points, 6-point k-mesh for the optics, 723 bands, k·p interpolation between the k-points): 2.5 min on 16 vCPUs (AMD EPYC).", "r²SCAN single point with independent-particle optics (72 atoms, 12 k-points, 1 k-point for the optics, 203 empty bands): 1.9 min on 16 vCPUs (AMD EPYC).", "Together these used 3.3 vCPU-hours."]}}